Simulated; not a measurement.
{"formula": "K2Zn2Si8O19", "space_group": "C2", "property": "orbital make-up of the electronic states", "method": {"name": "r²SCAN, with Löwdin's projections of the states", "program": "our DFT code", "known_error": "In our tests on 61 crystals, our DFT code and VASP agreed within 0.05 eV on a centre and 1 point on a share nine times in ten, but another choice of orbitals often changes a share by 10 to 60% of itself, and typically moves a centre by 0.1 eV, or by 0.3 for an early metal's d and 0.7 for a metal's p."}, "notes": ["Our DFT code projects the states on free atoms' orbitals, made orthogonal by Löwdin's method, and our own script averages over energy, so counts and shares are approximate.", "A shell's centre is the mean energy of the middle 80% of its filled states, over all its element's atoms, and its marks are the means around their 10% and 90% points. Its count includes its share of the bonds, so a formally empty shell has one too.", "What a shell has below the lowest energy that is counted, as in the 2s bands of N, O and F, is left out, so its count can be short.", "In our tests against measurement (in arXiv:1505.05245 and arXiv:2007.11150), r²SCAN put the d states of Zn and Cd 1.6 to 3.2 eV too high.", "Energies are from the valence-band top, and states are counted down to −12 eV, or −17 for K 3p and Zn 3d. A shell may have gaps between its marks, so its centre is a mean and needn't be a level. Weight in a distant band can pull a mark far out, and the centre too.", "The shares of the highest filled and the lowest empty state are means over any states that are degenerate with them. Those within 0.3 eV can differ, since a flatter band nearby can outweigh that state.", "The remaining notes are on the crystal's structure and ground state.", "The gap in r²SCAN is typically 20 to 30% too narrow, by our tests."], "caution": "Some of these results are doubtful; see the notes after them.", "values": {"filled_shells": {"K 3p": {"electrons_per_atom": 6.0, "centre_eV": -11.18, "lower_mark_eV": -11.2, "upper_mark_eV": -11.1}, "Zn 3d": {"electrons_per_atom": 9.9, "centre_eV": -3.56, "lower_mark_eV": -4.9, "upper_mark_eV": -1.1}, "Si 3p": {"electrons_per_atom": 0.9, "centre_eV": -5.01, "lower_mark_eV": -7.6, "upper_mark_eV": -2.0}, "O 2p": {"electrons_per_atom": 5.2, "centre_eV": -3.06, "lower_mark_eV": -7.0, "upper_mark_eV": -0.7}}, "shares_within_0.3_eV_of_the_valence_band_top_percent": {"O 2p": 82, "Zn 3d": 14, "Si 3p": 1, "the rest": 2}, "shares_within_0.3_eV_of_the_conduction_band_bottom_percent": {"O 2p": 5, "Si 3p": 2, "the rest": 92}, "shares_of_the_highest_filled_state_percent": {"O 2p": 82, "Zn 3d": 15, "Si 3p": 1, "the rest": 2}, "shares_of_the_lowest_empty_state_percent": {"O 2p": 3, "Si 3p": 1, "the rest": 96}}, "structure": {"cell": {"a": 13.776, "b": 5.075, "c": 12.457, "beta": 107.15}, "sites": [["K", "4c", 0.123, 0, 0.1475], ["Zn", "4c", 0.1997, 0.037, 0.9115], ["Si", "4c", 0.0029, 0.6689, 0.6667], ["Si", "4c", 0.073, 0.5286, 0.9246], ["Si", "4c", 0.1255, 0.18, 0.4263], ["Si", "4c", 0.2051, 0.9453, 0.6601], ["O", "2a", 0, 0.6294, 0], ["O", "4c", 0.0138, 0.6412, 0.7988], ["O", "4c", 0.0345, 0.3933, 0.3963], ["O", "4c", 0.0822, 0.8937, 0.3789], ["O", "4c", 0.0824, 0.2159, 0.9288], ["O", "4c", 0.1075, 0.7524, 0.6447], ["O", "4c", 0.1771, 0.1647, 0.5601], ["O", "4c", 0.1821, 0.6781, 0.9661], ["O", "4c", 0.2061, 0.2558, 0.3603], ["O", "4c", 0.244, 0.072, 0.7816]], "relaxed_in": "r²SCAN", "starting_structure": "a calculated one from the Materials Project"}, "ground_state": {"method": "r²SCAN", "program": "our DFT code", "energy_above_hull_meV_per_atom": 0, "magnetic_order": "none"}, "notes_on_the_results": {"notes": ["The highest energy at which K 3p holds most of the states is −11.06 eV, and the next band begins 1.00 eV above that.", "The rest of the states lies in shells that aren't named, such as most elements' outer s, or in no orbital, as between the atoms. At the conduction-band bottom it is so large that the named shells are a poor description. Most metals' empty p shells aren't projected on, so their neighbours' counts and shares take in part of that weight."]}, "run_times": {"this_property": ["Our DFT code, r²SCAN single point with density of states (31 atoms, 108 k-points, 720-point k-mesh for the density of states): 2.4 min on 16 vCPUs (AMD EPYC)."]}}